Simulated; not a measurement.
{"step": "CH2CHCHC* → CHCHCHC* + H*", "face": "Mo₃Si(110)", "about": "Part of a network of reactions for the thermal atomic layer deposition of Mo3Si on itself. The slab was cut from the crystal at rev-vdW-DF2's lattice (a = 4.891 Å), and is 6.7 Å thick, with its lowest 44% of atoms held and Si outermost. In rev-vdW-DF2 it had the lowest surface energy of 15 endings of 5 low-index faces that aren't polar, each in its smallest cell, at chemical potentials midway between those of the film's equilibria with its two neighbouring solids. In rev-vdW-DF2's tests of this slab with Cl, CO and an adatom, a finer k-mesh than the energies' moved an energy of adsorption by up to 0.008 eV (0.5%), a wider cell (where the site was the same) by 0.005 eV (0.3%), and more held layers by 0.05 eV (3.1%), where the percentages are of those energies' mean size.", "method": "Plane-wave PAW DFT in our DFT code. rev-vdW-DF2 made the structures and vibrations, from starts that learned potentials proposed, and r²SCAN+rVV10, optB88-vdW and RPBE are single points on those structures. optB88-vdW is close kin to rev-vdW-DF2, so their agreement shows little, and RPBE has no dispersion, so it binds large fragments too weakly. A star marks what is adsorbed. Each fragment is alone in its cell on a clean face, where a film that grows is crowded and rough. Energies are electronic, with no zero-point energy unless they say so. The slab is Mo48Si24, with its lowest 32 atoms held, in a cell of 1.35 nm² by 25 Å, with a dipole correction. Its k-mesh is 2×2 shifted for structures and 3×3 shifted for energies, which are extrapolated from a Gaussian smearing of 0.2 eV. Each energy had a search for lower electronic states. rev-vdW-DF2's also tested for a magnet, and the other methods have spin only where it found one. Wavenumbers are with the slab held still, so by the reduced mass the stretch of a bond to one of its atoms is too low, by up to about half where that atom is much the lighter. Reactants and products are each at their lowest found, and apart, from runs that aren't among those timed here. Atoms count as bonded within 1.22 times the sum of their covalent radii plus 0.1 Å, and hollows of different stacking aren't told apart.", "search": "The learned potential PET-MAD began 18 scans and 40 guesses with the bonds half made, and refined the lowest, which it also tried at 24 other places. Another learned potential climbed from 32 copies of the lowest tops. DFT tried 3 of the lowest paths, and a lower one may exist. Moves between sites and conformers are taken to be faster than the step. One calculator jumped between all these structures, which is the likely cause of any warning on its trajectory's energy.", "known_errors": ["Against 15 barriers of small molecules on Ru, Rh, Ir and NiAl, derived from measurements (three are those of functionals that match molecular beams, one of them RPBE), the mean absolute error was 0.41 eV (46% of the mean size) in rev-vdW-DF2, 0.50 (55%) in r²SCAN+rVV10, 0.35 (39%) in optB88-vdW and 0.16 (18%) in RPBE. On average rev-vdW-DF2 put the 7 from the gas 0.56 eV (77%) too low, the 5 splittings on the surface 0.29 eV (31%) too low and the 3 recombinations 0.28 eV (22%) too high. In rev-vdW-DF2, 29 differences between them of over 0.2 eV (0.87 on average) were 58% off, and 86% had the right sign. So rev-vdW-DF2 missed our pass mark (0.2 eV and 25%, with differences under 50% off and 85% right in sign). RPBE met it. Trends between faces are barely tested. No measured case had a halogen, a precursor or a large ligand, or was on Mo or a silicide.", "A random 162 steps were searched again on PET-MAD alone, about three times as hard and from another seed. In rev-vdW-DF2 its top was over 0.1 eV lower (about 14% of a typical barrier) in 24, and that much higher in 11. Only 10 of the lower ones were converged saddles that lead to the products, and those were at most 0.5 eV lower.", "As a test of the program alone, VASP made r²SCAN+rVV10 single points on the same structures for 1099 steps of smaller fragments without spin. Its barriers differed from our DFT code's by a mean 0.004 eV (0.6% of their mean size), and by at most 0.03."], "outcome": "The top is a saddle that was converged on DFT's forces, with a negative curvature along its mode. DFT relaxations from its two sides gave the structures before and after it. Those could stop at 0.05 eV/Å, so either may be a shelf and no true minimum.", "top_above_the_reactants_eV": {"rev-vdW-DF2": 0.75, "r²SCAN+rVV10": 0.83, "optB88-vdW": 0.82, "RPBE": 0.94, "range": "0.19 eV, 23% of their mean size (0.08 eV without RPBE)"}, "reaction_energy_eV": {"rev-vdW-DF2": 0.22, "r²SCAN+rVV10": 0.22, "optB88-vdW": 0.29, "RPBE": 0.43, "range": "0.21 eV, 72% of their mean size (0.07 eV without RPBE)", "signs": "agree"}, "rates": {"about": "By transition-state theory, at kT/h over the highest in free energy of the top and the two sides, with no tunnelling, diffusion or count of equivalent paths. Where two fragments meet, a constant is per site, and is to be multiplied by both coverages. The adsorbate's atoms vibrate harmonically on a rigid slab, with imaginary modes and those under 50 cm⁻¹ raised to that, which understates the entropy of what is loosely bound.", "°C": [200, 300, 400], "forward": {"rev-vdW-DF2_zero_point_change_to_the_top_eV": -0.14, "rev-vdW-DF2_prefactor_over_the_top_at_300_°C_per_s": "2.9e+12", "log10_rate_constant_per_s": {"rev-vdW-DF2": [5.9, 7.1, 7.9], "r²SCAN+rVV10": [5.1, 6.4, 7.4], "optB88-vdW": [5.2, 6.5, 7.4], "RPBE": [3.9, 5.4, 6.5], "range": [2.0, 1.7, 1.4], "range_without_RPBE": [0.8, 0.7, 0.5]}}, "backward": {"rev-vdW-DF2_zero_point_change_to_the_top_eV": -0.02, "rev-vdW-DF2_prefactor_over_the_top_at_300_°C_per_s": "6.5e+12", "log10_rate_constant_per_s": {"rev-vdW-DF2": [7.3, 8.3, 9.0], "r²SCAN+rVV10": [6.5, 7.7, 8.5], "optB88-vdW": [7.4, 8.3, 9.0], "RPBE": [7.6, 8.5, 9.2], "range": [1.1, 0.8, 0.7], "range_without_RPBE": [0.9, 0.6, 0.5]}}}, "in_rev-vdW-DF2": {"apart": {"CH2CHCHC*": "C to 2 Mo and 1 Si; C to 1 Mo; C to 1 Si", "CHCHCHC*": "C to 2 Mo and 1 Si; C to 1 Mo; C to 1 Mo and 1 Si", "H*": "H to 3 Mo"}, "along_the_path": {"before": {"eV_against_the_top_on_the_structures_mesh": -0.54, "parting_C6–H7_Å": 1.14, "bonded": "C to 2 Mo and 1 Si; C to 1 Mo (×2); C to 1 Mo and 1 Si"}, "top": {"eV_against_the_top_on_the_structures_mesh": 0.0, "parting_C6–H7_Å": 1.69, "bonded": "C to 2 Mo and 1 Si; C to 1 Mo (×2); C to 1 Mo and 1 Si; H to 1 Mo"}, "after": {"eV_against_the_top_on_the_structures_mesh": -0.44, "parting_C6–H7_Å": 2.57, "bonded": "C to 2 Mo and 1 Si; C to 1 Mo; C to 1 Mo and 1 Si; H to 1 Mo and 1 Si"}}, "at_the_top": {"bonds_to_the_slab_Å": {"C1–Si(s)": [1.86], "C1–Mo(s)": [2.15, 2.24], "C2–Mo(s)": [2.31], "C4–Mo(s)": [2.53], "C6–Si(s)": [1.86], "C6–Mo(s)": [2.39], "H7–Mo(s)": [1.75]}, "own_bonds_Å": {"C1–C2": 1.43, "C2–H3": 1.1, "C2–C4": 1.41, "C4–H5": 1.1, "C4–C6": 1.48, "C6–H8": 1.1}, "bader_charge_e": -2.22, "bader_charges_e": {"C1": -1.17, "C2": -0.1, "H3": 0.04, "C4": -0.11, "H5": 0.04, "C6": -0.82, "H7": -0.15, "H8": 0.05}, "work_function_eV": {"clean": 4.7, "with_it": 4.37}, "d_band_centre_of_the_bonded_atoms_when_clean_eV": -0.28, "largest_move_of_a_slab_atom_Å": 0.23, "wavenumbers_cm-1": "825i 198 226 288 342 412 459 493 542 606 740 817 918 932 976 1108 1176 1248 1369 1402 1759 2974 2991 3007", "structure_Å": "C1 0.00 0.00 0.95; C2 1.10 -0.35 1.78; H3 1.63 0.45 2.32; C4 1.75 -1.60 1.83; H5 2.64 -1.63 2.46; C6 1.21 -2.91 1.40; H7 2.67 -3.75 1.20; H8 1.06 -3.63 2.22; Mo(s) -1.42 -0.70 -0.51; Mo(s) 1.70 -0.47 -0.44; Si(s) -0.03 1.61 0.03; Mo(s) 2.44 -3.60 -0.53; Si(s) -0.03 -2.84 0.02"}}, "run_times": ["a search for a fragment's poses with the learned potential PET-MAD (80 atoms): 562 s on 16 vCPUs (AMD EPYC).", "a search for a step's saddles with the learned potential PET-MAD (80 atoms): 1,222 s on 16 vCPUs (Intel Xeon).", "rev-vdW-DF2 search for a saddle and its ends in our DFT code, with the learned potential PET-MAD choosing the steps, 2 runs (80 atoms): 484 to 1,097 s each on 16 vCPUs (Intel Xeon).", "rev-vdW-DF2 relaxation of a slab in our DFT code (72 atoms): 31 s on 16 vCPUs (AMD EPYC).", "rev-vdW-DF2 single point on a slab in our DFT code, with a search for lower electronic states, 3 runs (72 to 80 atoms): 15 to 325 s each on 16 vCPUs (AMD EPYC).", "r²SCAN+rVV10 single point on a slab in our DFT code, with a search for lower electronic states, 2 runs (72 to 80 atoms): 108 to 487 s each on 16 vCPUs (AMD EPYC, Intel Xeon).", "optB88-vdW single point on a slab in our DFT code, with a search for lower electronic states, 2 runs (72 to 80 atoms): 43 to 128 s each on 16 vCPUs (AMD EPYC, Intel Xeon).", "RPBE single point on a slab in our DFT code, with a search for lower electronic states, 2 runs (72 to 80 atoms): 35 to 70 s each on 16 vCPUs (AMD EPYC).", "searches for saddles and their ends with a learned potential, and not DFT (80 atoms): 43 s on one shared H100.", "rev-vdW-DF2 force constants of an adsorbate by finite differences in our DFT code, 2 runs (80 atoms): 384 to 635 s each on 16 vCPUs (AMD EPYC)."]}